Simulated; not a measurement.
{"formula": "ScRuRhSb", "space_group": "F-43m", "property": "magnetic ground state among collinear orders", "method": {"name": "r²SCAN", "program": "dft", "known_error": "On metals with no moment on V to Ni or in an f shell in our tests, it told rightly whether a magnet has a net moment or is an antiferromagnet in 4 of 7, gave moments to 7 of 18 that have no magnetic order, and made weak magnets' moments several times too large. Its competing phases and elements may have used any of our builds. Put on one zero, their energies agreed within 0.13 meV per atom in nine of ten, but about one magnetic run in fifty ended in another state."}, "notes": ["The moments are spins alone, and a site's is that within a sphere whose radius is about 0.4 of its atom's shortest bond.", "The values with spin–orbit coupling rest on a further run, with no atom moved and the spins started along c. All the others leave it out.", "The polarisation is averaged over about 0.1 eV.", "The magnetic orders were compared without spin–orbit coupling, which is strong on Ru, and can change which is lowest.", "r²SCAN can give a metal moments that are too large, or that the real one lacks, and can choose the wrong order."], "caution": "Some of these results are doubtful; see the notes after them.", "values": {"magnetic_order": "ferromagnetic", "kind_of_order_is_decided_in_this_method": true, "net_moment_μB_per_formula_unit": 1.0, "magnetisation_T": 0.18, "site_moments_μB": {"Sc": -0.05, "Ru": 0.61, "Rh": 0.46, "Sb": 0.03}, "spin_polarisation_at_fermi_level_percent": 97, "with_spin_orbit": {"sizes_of_spin_moments_μB": {"Ru": 0.61, "Rh": 0.46}, "net_spin_moment_μB_per_formula_unit": 1.0}, "without_it_on_the_same_k_points": {"sizes_of_spin_moments_μB": {"Ru": 0.61, "Rh": 0.46}, "net_spin_moment_μB_per_formula_unit": 1.0}, "list_of_orders": [{"order": "parallel spins", "energy_meV_per_magnetic_atom": 0}, {"order": "spins opposed in 1/6 of the Rh–Ru pairs at 3.20 Å", "energy_meV_per_magnetic_atom": 21}, {"order": "spins opposed in 1/3 of the Rh–Ru pairs at 3.20 Å (0.2 μB on Rh)", "energy_meV_per_magnetic_atom": 29}, {"order": "no moments", "energy_meV_per_magnetic_atom": 52}]}, "structure": {"cell": {"a": 6.395}, "sites": [["Sc", "4a", 0, 0, 0], ["Ru", "4c", 0.25, 0.25, 0.25], ["Rh", "4d", 0.75, 0.75, 0.75], ["Sb", "4b", 0.5, 0.5, 0.5]], "relaxed_in": "r²SCAN", "starting_structure": "a calculated one from the Alexandria database"}, "ground_state": {"method": "r²SCAN", "program": "dft", "energy_above_hull_meV_per_atom": 87}, "notes_on_the_results": {"notes": ["By their coarse meshes of k-points, the list's energies can be several meV off.", "This is the lowest state found from 11 collinear starts. The list's distances and energies, per Ru or Rh atom, are from rougher runs with fewer k-points, on the structure relaxed from parallel spins. With the two compared states relaxed and with the full k-points, the best other state of short period (spins opposed in 1/3 of the pairs at 3.20 Å) lies 19.4 meV per Ru or Rh atom higher. An order that turns over less often, as with two layers up and two down, or unevenly, as with one spin in four, lies closer to parallel spins, at +12.6 meV per Ru or Rh atom with the full k-points, but isn't counted as the best other state.", "The best other state, which lay at +29 meV per Ru or Rh atom in the rougher runs, has relaxed into a structure that differs from the ground state's by a strain of up to 2.9%. A start with parallel spins that is relaxed from there reaches no clearly lower form.", "It isn't a half-metal: the minority spin has a gap of 0.14 eV, but the Fermi level lies 0.17 eV below it."]}}